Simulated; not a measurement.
{"property": "XPS core-level shifts at a defect", "host": "silicon", "formula": "Si", "space_group": "Fd-3m", "defect": "Pt on a site of Si next to Sb on a site of Si", "symbol": "Pt_Si–Sb_Si(+1)", "charge": 1, "series": ["Core-level shifts of Sb in silicon", "Core-level shifts of the host's atoms around a guest on a site of Si next to Sb on a site of Si in silicon"], "method": "Every value is calculated by DFT, and not measured, in the plane-wave PAW program VASP 6.6.1. The cell has 216 sites, on a lattice from r²SCAN in our DFT code, with one mean-value k-point, a cutoff of 320 eV and the PAW files Pt, Sb_d_GW and Si_GW. The start is the lowest state of this charge in an earlier search of many sites, shapes and spins, in r²SCAN and HSE06. Its relaxation is in the meta-GGA r²SCAN, as a closed shell. That state's bonds, charges and core levels are used to choose at most three atoms, within 5.5 Å of the defect. On that structure, r²SCAN, the screened hybrid HSE06 and the GGA PBEsol give each one's binding energy as the difference of two total energies (ΔSCF), without and with a whole core hole. Its electron leaves the cell, the valence electrons relax, and the atoms and the other core electrons are held. The hole has no spin, and there is no spin–orbit coupling. Such an energy holds a constant of the PAW file, so only its shift is given, from a reference in the same supercell. Our own code aligns each cell with the perfect one by its far atoms' core levels, and takes out the potential of a charged defect's images, as Kumagai and Oba's point charges (Phys. Rev. B 89, 195205) in the crystal's calculated static permittivity. The warm-ups start from neutral atoms' density, which in a charged cell draws a harmless warning from VASP's mixer (BRMIX).", "definitions": "A positive shift is to a higher binding energy. It's that between two peaks of one sample, with one Fermi level, in the limit of few defects. A defect that moves the Fermi level also moves all the peaks together, which isn't counted. A charged defect's own potential is counted, with no screening by free carriers or by a nearby defect of the other sign. The initial-state part is from the Kohn–Sham core level in the ground state, and the screening part is the rest, which is negative where the electrons screen the hole better than at the reference. The final state is the one that an SCF with a closed shell reached, and there are no satellites, widths or intensities. Few atoms lie beside a dilute defect, so a shift doesn't show that its peak could be seen. A small v is a vacancy.", "lab_check": "This method missed its lab check, whose mark was a mean miss of 25%. On 36 shifts of a host's atom with one or two known bonds changed, r²SCAN's mean miss was 0.63 eV, or 56% of the measured shifts' mean size (59% in HSE06 and 52% in PBEsol). Of the 34 that were measured at 0.3 eV or more, it gave 33 the right sign and 1 almost no shift, but it gave the smaller shift of Si–H in silicon the wrong sign. All are lines of O, C, Si, Ge or As, so no metal's line was checked, and none was measured at a lone defect in a bulk crystal. They are of the same bond at a surface, at an interface or in a film, where its strain, screening and charge differ. Our shift was too large in 13 of the 14 where our defect was charged (mostly O–H), and too small in 15 of the 22 where it was neutral. On 6 shifts between two forms of a guest, mostly in heavily doped or implanted samples, r²SCAN's mean miss was 2.55 eV (89%), with every sign right. Most of that miss is from two shifts in SiO₂ between forms of opposite charge, which it made about 2.5 times too large.", "known_error": "In our tests in r²SCAN, a cell about twice as large moved 35 shifts at 16 charged defects by a mean 0.02 eV (1.5% of their mean size) and at most 0.08, and 12 shifts at 6 neutral ones by a mean 0.04 eV (6%) and at most 0.15, at a deep defect in silicon. A cutoff of 600 eV with harder PAW files for the light elements moved 20 shifts by a mean 0.01 eV (0.7%). Like atoms' core levels in the perfect cells differ by up to 0.04 eV, and mostly by under 0.01, so a shift of under 0.1 eV means little. Searching 61 defects again, with three times the random moves, found a lower state at 7 of their 183 stable charges (4%).", "notes": ["Of the reference Pt_Si(0): In the search for starts, another spin was too close to this closed shell to tell which is lower.", "With one k-point, atoms that should be alike beside a deep defect in silicon can differ in their places and shifts, and the most shifted of them is the one given. ", "In our tests on a few gas molecules, the frozen core of this PAW file for Si made Si 2p shifts about 10% larger than all-electron ΔSCF's in PySCF with bonds to F or Cl, and about 20% with bonds to O."], "lines": [{"line": "Pt 4f", "atom": "Pt1", "which": "the defect's own Pt", "neighbours_in_r²SCAN": "3 Si at 2.31 to 2.34 Å and 1 Sb at 2.55 Å", "against": "the line of Pt_Si(0) in the same crystal", "no_value": {"r²SCAN": "With the core hole, the far atoms feel about half of the usual charge or less, by a rough test of ours. So unless a filled defect level is only polarised, the valence band may have given the defect much of an electron, leaving a hole spread over the cell, whose energy this cell can't give."}}, {"line": "Sb 3d", "atom": "Sb2", "which": "the defect's own Sb", "neighbours_in_r²SCAN": "3 Si at 2.50 to 2.56 Å and 1 Pt at 2.55 Å", "against": "the line of Sb_Si(+1) in the same crystal", "shift_eV": {"r²SCAN": -0.55, "HSE06": -0.54, "PBEsol": -0.5}, "agreement_between_methods": "The three methods agree on the sign. They span 0.05 eV, or 9% of their mean size.", "parts_in_r²SCAN_eV": {"initial_state": -0.48, "screening": -0.07}, "alignment_and_images_included_in_r²SCAN_eV": -0.01, "reference_sites_in_r²SCAN": [{"neighbours": "4 Si at 2.56 Å"}]}, {"line": "Si 2p", "atom": "Si5", "which": "the Si whose bonds the defect changes most, or one of several such, which is on or near a site of its own, 2.3 Å from the nearest part of the defect", "neighbours_in_r²SCAN": "1 Pt at 2.34 Å and 3 Si at 2.35 to 2.38 Å", "against": "the line of Si in the perfect crystal", "note": "With the hole the lowest empty level lies only 0.17 eV in r²SCAN and 0.14 eV in PBEsol above the highest filled one, at this k-point, and the far atoms feel only part of the charge that they do of a hole in the perfect crystal (59% in r²SCAN and 52% in PBEsol). So some charge may have fallen towards that hole, or another final state may lie close by, and this shift is less sure.", "agreement_between_methods": "The three methods agree on the sign. They span 0.19 eV, or 40% of their mean size.", "parts_in_r²SCAN_eV": {"initial_state": 0.63, "screening": -0.17}, "alignment_and_images_included_in_r²SCAN_eV": 0.22, "reference_sites_in_r²SCAN": [{"neighbours": "4 Si at 2.36 Å"}]}], "structure_in_r²SCAN": {"shape": "One Pt lies on a 4-fold site of Si, with 3 Si at 2.31 to 2.34 Å and 1 Sb at 2.55 Å. One Sb lies on a 4-fold site of Si, with 3 Si at 2.50 to 2.56 Å and 1 Pt at 2.55 Å. Those two atoms are 2.55 Å apart.", "largest_force_eV_per_Å": 0.03, "triplet_above_the_closed_shell_at_this_structure_and_k_point_eV": 0.42, "references": {"Pt_Si(0)": "One Pt lies on a 4-fold site of Si, with 4 Si at 2.33 to 2.35 Å.", "Sb_Si(+1)": "One Sb lies on a 4-fold site of Si, with 4 Si at 2.56 Å."}, "primitive_cell_Å": ["0.0000 2.7221 -2.7221", "-2.7221 -2.7221 0.0000", "0.0000 2.7221 2.7221"], "supercell_matrix": [[-3, -6, -3], [-3, 0, 3], [-3, 0, -3]], "nearest_image_Å": 16.3}, "run_times": ["r²SCAN relaxation in VASP, with core levels and a triplet's single point, 3 runs (216 atoms): 749 to 1,814 s each on 16 vCPUs (AMD EPYC, Intel Xeon).", "r²SCAN relaxation of the perfect cell in VASP, with core levels and Bader charges (216 atoms): 466 s on 16 vCPUs (AMD EPYC).", "r²SCAN single point in VASP, and its Bader charges in critic2 (216 atoms): 447 s on 16 vCPUs (Intel Xeon).", "r²SCAN single points without a core hole and with each, in VASP, from a semilocal warm-up, 4 runs (216 atoms): 386 to 1,910 s each on 16 vCPUs (AMD EPYC, Intel Xeon).", "HSE06 single point without a core hole, in VASP, from a semilocal warm-up, 3 runs (216 atoms): 1,251 to 2,013 s each on 16 vCPUs (AMD EPYC, Intel Xeon).", "HSE06 single point with a core hole, in VASP, from a semilocal warm-up, 4 runs (216 atoms): 870 to 2,431 s each on 16 vCPUs (AMD EPYC, Intel Xeon).", "PBEsol single points without a core hole and with each, in VASP, from a semilocal warm-up, 3 runs (216 atoms): 297 to 727 s each on 16 vCPUs (AMD EPYC, Intel Xeon).", "PBEsol single point without a core hole, in VASP, from a semilocal warm-up (216 atoms): 156 s on 16 vCPUs (AMD EPYC)."]}